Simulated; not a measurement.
{"formula": "Cs2(N3)Br", "space_group": "P4/mbm", "property": "band gap under pressure", "method": {"name": "r²SCAN+rVV10, from cells of slightly less and more volume with the shape and atoms relaxed, at 0 K", "program": "dft", "known_error": "In our tests of r²SCAN on nine mostly stiff crystals without moments, the gap's dE/d ln V was on average 1.0 eV from the measured one and its dE/dP 7 meV per GPa, though a soft crystal's error per GPa can be many times that."}, "notes": ["The remaining notes are on the crystal's structure and ground state.", "r²SCAN makes azides too stable beside N₂. So an azide can seem stable though the real one would release energy by giving off N₂.", "The gap in r²SCAN+rVV10 is typically 20 to 30% too narrow, by our tests."], "values": {"gap_slope_with_pressure_meV_per_GPa": -83.5, "gap_slope_with_log_volume_eV": 1.61, "least_direct_gap_slope_with_log_volume_eV": 1.61, "hydrostatic_bulk_modulus_GPa": 19.3}, "structure": {"cell": {"a": 6.266, "c": 8.15}, "sites": [["Cs", "4e", 0, 0, 0.2462], ["N", "2c", 0, 0.5, 0.5], ["N", "4h", 0.1329, 0.6329, 0.5], ["Br", "2d", 0, 0.5, 0]], "relaxed_in": "r²SCAN+rVV10", "starting_structure": "a calculated one from the Materials Cloud three-dimensional crystals database, as copied in the data set Massive Atomic Diversity"}, "ground_state": {"method": "r²SCAN+rVV10", "program": "dft", "energy_above_hull_meV_per_atom": 0, "band_gap_eV": 4.43, "magnetic_order": "none"}, "notes_on_the_results": {"notes": ["With 2% less and more volume (steps of 0.02 in ln V), and the shape and atoms relaxed, the pressure changes by +0.41 and −0.37 GPa, which is a bulk modulus of 19.3 GPa. Each 1% of volume changes a by 0.32% and c by 0.37%.", "The r²SCAN+rVV10 gap changes by −33 meV when squeezed and by +32 meV when stretched, so dE/d ln V is 1.61 eV and dE/dP is −83.5 meV per GPa.", "The gap stays direct, so the least direct gap has nearly the same slope."]}, "run_times": {"this_property": ["r²SCAN+rVV10 relaxation in a fixed cell, 5 runs (12 atoms, 108 k-points): from 5 s (1 step) to 11 s (4 steps) on 16 vCPUs (AMD EPYC), summing to 40 s.", "r²SCAN+rVV10 single point with band energies, 3 runs (12 atoms, 36 k-points, bands at 16 k-points): 10 s each on 4 vCPUs (AMD EPYC), summing to 30 s.", "Together these used 13 vCPU-minutes."]}}